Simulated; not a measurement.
{"formula": "Rb5Cl2F3", "space_group": "C2/m", "property": "electric field gradients and quadrupole couplings", "method": {"name": "r²SCAN+rVV10", "program": "dft", "known_error": "In our tests on 74 crystals, 83 quadrupole couplings of various elements lay typically 10% from the measured ones, and within 25% four times in five, though small ones can be far off."}, "notes": ["The gradients are for atoms at rest. Vzz is the tensor's principal value of largest size. A coupling is the size of eQVzz/h, for the isotope's tabulated quadrupole moment Q (Stone, IAEA, INDC(NDS)-0833, 2021). A site's number counts its element's sites in the structure's order.", "The remaining notes are on the crystal's structure and ground state.", "The gap of a halide in r²SCAN+rVV10 is typically 25 to 35% too narrow, by our tests."], "caution": "Some of these results are doubtful; see the notes after them.", "values": {"sites": {"Rb1": {"Vzz_1e21_V_per_m2": -6.6, "asymmetry": 0.1, "isotope": "87Rb", "quadrupole_coupling_size_MHz": 21.3, "highest_NQR_line_MHz": 10.7}, "Rb2": {"Vzz_1e21_V_per_m2": -2.15, "asymmetry": 0.87, "isotope": "87Rb", "quadrupole_coupling_size_MHz": 6.92, "highest_NQR_line_MHz": 3.88}, "Rb3": {"Vzz_1e21_V_per_m2": -1.96, "asymmetry": 0.3, "isotope": "87Rb", "quadrupole_coupling_size_MHz": 6.32, "highest_NQR_line_MHz": 3.21}, "Cl": {"Vzz_1e21_V_per_m2": 0.35, "asymmetry": 0.51, "Vzz_axis": "along a", "isotope": "35Cl", "quadrupole_coupling_size_MHz": 0.69, "highest_NQR_line_MHz": 0.359}, "F1": {"Vzz_1e21_V_per_m2": -0.24, "asymmetry": 0.72}, "F2": {"Vzz_1e21_V_per_m2": 0.3, "asymmetry": 0.91}}}, "structure": {"cell": {"a": 14.809, "b": 4.268, "c": 10.551, "beta": 125.22}, "sites": [["Rb", "2a", 0, 0, 0], ["Rb", "4i", 0.0795, 0, 0.4111], ["Rb", "4i", 0.3059, 0, 0.1853], ["Cl", "4i", 0.3282, 0, 0.7311], ["F", "2d", 0, 0.5, 0.5], ["F", "4i", 0.1162, 0, 0.8766]], "relaxed_in": "r²SCAN+rVV10", "starting_structure": "a calculated one from the Alexandria database"}, "ground_state": {"method": "r²SCAN+rVV10", "program": "dft", "energy_above_hull_meV_per_atom": 25, "magnetic_order": "none"}, "notes_on_the_results": {"notes": ["By Löwdin's projections, Cl's p orbital along the axis of Vzz holds 1.93 electrons, and the two across it 1.94 each on average. These counts move charge from anions to cations, so they compare only between sites with like neighbours, and to about 0.03 electron. In our tests an imbalance of under 0.2 electron followed the gradient poorly.", "Where the asymmetry is near 1, Vzz's sign and axis say little."]}, "run_times": {"this_property": ["r²SCAN+rVV10 single point with electric field gradients (10 atoms, 144 k-points): 8 s on 16 vCPUs (Intel Xeon).", "r²SCAN+rVV10 single point (10 atoms, 144 k-points): 13 s on 16 vCPUs (Intel Xeon).", "Together these used 5.6 vCPU-minutes."]}}